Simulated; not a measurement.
{"formula": "CeB4O6(OH)2Cl", "space_group": "Cc", "property": "band gap", "method": {"name": "HSE06, without phonons or spin–orbit coupling", "program": "dft", "known_error": "We have no test on such magnets, and in our tests on 44 magnetic insulators of 3d metals HSE06 missed the measured gap by 0.7 eV on average."}, "notes": ["Coordinates of k are in the reciprocal axes of the conventional cell.", "The remaining notes are on the crystal's structure and ground state.", "r²SCAN+U can choose the wrong magnetic order, or give one to a crystal that really has none."], "caution": "The crystal's structure or ground state is in some doubt; see the notes after the results.", "values": {"band_gap_eV": 4.78, "gap_type": "direct", "valence_top_at": "Γ", "conduction_bottom_at": "Γ", "least_direct_gap_eV": 4.78, "sizes_of_the_largest_moments_within_atomic_spheres_μB": {"Ce": 0.95}}, "structure": {"cell": {"a": 6.514, "b": 11.227, "c": 9.753, "beta": 105.06}, "sites": [["Ce", "4a", 0, 0.2058, 0], ["H", "4a", 0.0647, -0.008, 0.1945], ["H", "4a", 0.198, 0.2072, 0.657], ["B", "4a", 0.1538, 0.0955, 0.3708], ["B", "4a", 0.3134, 0.4459, 0.9194], ["B", "4a", 0.3996, 0.2435, 0.8476], ["B", "4a", 0.4702, 0.0333, 0.9374], ["O", "4a", 0.0162, 0.0161, 0.4306], ["O", "4a", 0.1102, 0.0736, 0.2161], ["O", "4a", 0.1159, 0.2179, 0.3995], ["O", "4a", 0.1872, 0.4631, 0.4506], ["O", "4a", 0.2457, 0.3346, 0.8773], ["O", "4a", 0.3487, 0.2233, 0.6936], ["O", "4a", 0.3534, 0.1352, 0.9205], ["O", "4a", 0.3786, 0.0748, 0.442], ["Cl", "4a", 0.3639, 0.3243, 0.193]], "relaxed_in": "r²SCAN+U (U = 1 eV on Ce)", "starting_structure": "a measured one from the Crystallography Open Database"}, "ground_state": {"method": "r²SCAN+U", "program": "dft", "energy_above_hull_meV_per_atom": 0, "band_gap_eV": 2.0, "magnetic_order": "ferromagnetic", "kind_of_order_is_decided_in_this_method": false}, "notes_on_the_results": {"notes": ["Both edges belong to the majority spin.", "The conduction bands are as low at the zone-boundary point k = (0.5, 0.5, −0.5), to within 0.01 eV.", "The remaining notes are on the crystal's structure and ground state.", "The magnetic order is undecided, since the lowest states are too close to rank with confidence."]}, "run_times": {"this_property": ["HSE06 single point with band energies (32 atoms, 24 k-points, bands at 2 k-points, spin-polarised): 11 min on 16 vCPUs (AMD EPYC)."]}}